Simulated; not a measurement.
{"formula": "Ag3Cl2F3", "space_group": "Cm", "property": "plasma frequency and Fermi velocity", "method": {"name": "r²SCAN", "program": "The DFT code and BoltzTraP2 26.3.1", "known_error": "In our tests on 28 metals, its plasma frequencies missed the measured ones by 13% in the median and were mostly too high, most of all in the magnets Fe and FeSn, at 1.7 and 2.6 times the measured."}, "notes": ["BoltzTraP2 interpolated the bands from 513 irreducible k-points. The sums over the Fermi surface are at 300 K, without spin–orbit coupling. The plasma frequency is Drude's, unscreened. All electrons are taken to have one mean free path λ, which isn't calculated. Correlations that make electrons heavier are left out.", "These are the figures of the magnetic order that is given, and can change much with that order.", "The remaining notes are on the crystal's structure and ground state.", "Without a U, r²SCAN can turn an insulating oxide or halide with moments into a metal.", "r²SCAN can give a metal moments that are too large, or that the real one lacks, and can choose the wrong order."], "caution": "Some of these results are doubtful; see the notes after them.", "structure": {"cell": {"a": 11.38, "b": 5.025, "c": 11.157, "beta": 93.63}, "sites": [["Ag", "2a", 0, 0, 0], ["Ag", "2a", -0.0025, 0, 0.6537], ["Ag", "2a", 0.0693, 0, 0.3376], ["Ag", "2a", 0.6616, 0, 0.8467], ["Ag", "2a", 0.7008, 0, 0.5321], ["Ag", "2a", 0.7371, 0, 0.1847], ["Cl", "2a", 0.2336, 0, 0.1948], ["Cl", "2a", 0.511, 0, 0.9971], ["Cl", "2a", 0.517, 0, 0.6624], ["Cl", "2a", 0.8937, 0, 0.4453], ["F", "2a", 0.0845, 0, 0.8334], ["F", "2a", 0.1641, 0, 0.5028], ["F", "2a", 0.6328, 0, 0.3427], ["F", "2a", 0.7885, 0, 0.7154], ["F", "2a", 0.7868, 0, 0.9953], ["F", "2a", 0.9567, 0, 0.1854]], "relaxed_in": "r²SCAN", "starting_structure": "a calculated one from the Alexandria database"}, "values": {"plasma_frequency_eV": 1.66, "rms_fermi_velocity_1e5_m_per_s": 2.28, "resistivity_times_mean_free_path_1e-16_ohm_m2": 47.6, "lowest_plasma_frequency_eV": 0.46, "highest_plasma_frequency_eV": 2.78, "resistivity_times_mean_free_path_along_best_axis_1e-16_ohm_m2": 18.4, "resistivity_times_mean_free_path_along_worst_axis_1e-16_ohm_m2": 257, "spin_polarisation_of_current_percent": 10}, "ground_state": {"method": "r²SCAN", "program": "dft", "energy_above_hull_meV_per_atom": 39, "magnetic_order": "ferrimagnetic", "kind_of_order_is_decided_in_this_method": false}, "notes_on_the_results": {"notes": ["The plasma frequency is 2.78 eV along b, 0.55 at 17° from c and 0.46 at 17° from the normal to the bc plane, with a root mean square of 1.66.", "The resistivity times λ is 18.4 × 10⁻¹⁶ Ω m² along b, 208 at 4° from [10−1] and 257 at 3° from [101], with a harmonic mean of 47.6.", "The mean plasma frequency is 1.23 eV for the majority spin and 1.11 eV for the minority spin, which add in squares. In these sums the two spins have 0.08 and 0.32 states per eV and atom, with root-mean-square velocities of 3.71 and 1.72 × 10⁵ m/s. With one relaxation time, the current's spin polarisation is 10%, in favour of the majority spin.", "Its free electrons move almost only along one direction. Such a metal often opens a gap by a Peierls distortion, which needs a larger cell or less symmetry than the relaxation allows.", "The remaining notes are on the crystal's structure and ground state.", "The magnetic order is undecided, since the lowest states are too close to rank with confidence."]}, "run_times": {"this_property": ["r²SCAN single point with band energies, 6 runs (16 atoms, 300 k-points, spin-polarised): from 1.8 min (bands at 257 k-points) to 5.1 min (bands at 320 k-points) on 16 vCPUs, summing to 22 min.", "BoltzTraP2, band interpolation and Boltzmann transport, 3 runs (16 atoms, 10 bands): from 3 s (72 irreducible k-points) to 5 s (513 irreducible k-points) on 4 vCPUs (AMD EPYC), summing to 12 s.", "Together these used 5.9 vCPU-hours."]}}